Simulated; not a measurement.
{"formula": "C16H14CuIN2S3", "space_group": "P-1", "property": "electric field gradients and quadrupole couplings", "method": {"name": "r²SCAN+rVV10", "program": "dft", "known_error": "In our tests on 74 crystals, 83 quadrupole couplings of various elements lay typically 10% from the measured ones, and within 25% four times in five, though small ones can be far off."}, "notes": ["The gradients are for atoms at rest. Vzz is the tensor's principal value of largest size. A coupling is the size of eQVzz/h, for the isotope's tabulated quadrupole moment Q (Stone, IAEA, INDC(NDS)-0833, 2021). A site's number counts its element's sites in the structure's order.", "Spin–orbit coupling is left out, which can move the gradients at and beside I. In our tests it moved some heavy elements' by next to nothing, and Bi's in Bi₂Se₃ by over half.", "Our tests had no ²H, and no ¹⁴N in a molecule. Where water or a CH₃, NH₃ or NH₄ group turns, a measured coupling is an average, and can be far smaller.", "The remaining notes are on the crystal's structure and ground state.", "r²SCAN binds monovalent Cu in halides too weakly against divalent Cu and the metal, by 0.3 to 0.5 eV for each Cu atom in our tests against measurement. So it makes the real CuCl, CuBr and CuI unstable, and halides with less Cu too stable.", "r²SCAN+rVV10 puts Cu's and Ag's filled d levels too high, so such a compound's gap is typically 0.6 to 1.1 eV too narrow, and can close."], "caution": "Some of these results are doubtful; see the notes after them.", "structure": {"cell": {"a": 8.14, "b": 10.329, "c": 11.171, "alpha": 74.34, "beta": 73.54, "gamma": 80.7}, "sites": [["N", "2i", 0.1749, 0.2622, 0.142], ["N", "2i", 0.2238, 0.5531, 0.7588], ["H", "2i", -0.0113, 0.1347, 0.1721], ["H", "2i", 0.0637, 0.3458, 0.6554], ["H", "2i", 0.1681, 0.1654, 0.8462], ["H", "2i", 0.1716, 0.6912, 0.5993], ["H", "2i", 0.178, 0.9241, 0.2019], ["H", "2i", 0.2038, 0.1995, 0.389], ["H", "2i", 0.2233, 0.9912, 0.8933], ["H", "2i", 0.2817, 0.344, 0.6453], ["H", "2i", 0.3033, 0.847, 0.7118], ["H", "2i", 0.3045, 0.4079, 0.9031], ["H", "2i", 0.3835, 0.3682, 0.1121], ["H", "2i", 0.3866, 0.5945, 0.2076], ["H", "2i", 0.4069, 0.8285, 0.8727], ["H", "2i", 0.4726, 0.7042, 0.4749], ["Cu", "2i", 0.005, 0.421, 0.1198], ["C", "2i", 0.123, 0.138, 0.1658], ["C", "2i", 0.1928, 0.3227, 0.5972], ["C", "2i", 0.222, 0.1787, 0.5861], ["C", "2i", 0.2227, 0.1373, 0.4794], ["C", "2i", 0.23, 0.0203, 0.1815], ["C", "2i", 0.2522, 0.0676, 0.6889], ["C", "2i", 0.2575, 0.0816, 0.8172], ["C", "2i", 0.2772, 0.9466, 0.6545], ["C", "2i", 0.2736, 0.6304, 0.6397], ["C", "2i", 0.3424, 0.268, 0.1318], ["C", "2i", 0.348, 0.4727, 0.8084], ["C", "2i", 0.405, 0.0272, 0.1689], ["C", "2i", 0.4277, 0.4421, 0.3755], ["C", "2i", 0.4439, 0.6371, 0.5697], ["C", "2i", 0.46, 0.1555, 0.1432], ["C", "2i", 0.4799, 0.5285, 0.2539], ["S", "2i", 0.2073, 0.4465, 0.4464], ["S", "2i", 0.2621, 0.9664, 0.5014], ["S", "2i", 0.4653, 0.1249, 0.8197], ["I", "2i", 0.1339, 0.6532, 0.0545]], "relaxed_in": "r²SCAN+rVV10", "starting_structure": "a measured one from the Crystallography Open Database"}, "values": {"sites": {"N1": {"Vzz_1e21_V_per_m2": -6.13, "asymmetry": 0.06, "isotope": "14N", "quadrupole_coupling_size_MHz": 3.03, "highest_NQR_line_MHz": 2.32}, "N2": {"Vzz_1e21_V_per_m2": -6.49, "asymmetry": 0.08, "isotope": "14N", "quadrupole_coupling_size_MHz": 3.21, "highest_NQR_line_MHz": 2.47}, "H1": {"Vzz_1e21_V_per_m2": 2.85, "asymmetry": 0.08, "isotope": "2H", "quadrupole_coupling_size_MHz": 0.197, "highest_NQR_line_MHz": 0.152}, "H2": {"Vzz_1e21_V_per_m2": 2.63, "asymmetry": 0.05, "isotope": "2H", "quadrupole_coupling_size_MHz": 0.182, "highest_NQR_line_MHz": 0.139}, "H3": {"Vzz_1e21_V_per_m2": 2.59, "asymmetry": 0.03, "isotope": "2H", "quadrupole_coupling_size_MHz": 0.179, "highest_NQR_line_MHz": 0.136}, "H4": {"Vzz_1e21_V_per_m2": 2.8, "asymmetry": 0.08, "isotope": "2H", "quadrupole_coupling_size_MHz": 0.193, "highest_NQR_line_MHz": 0.149}, "H5": {"Vzz_1e21_V_per_m2": 2.83, "asymmetry": 0.08, "isotope": "2H", "quadrupole_coupling_size_MHz": 0.196, "highest_NQR_line_MHz": 0.151}, "H6": {"Vzz_1e21_V_per_m2": 2.96, "asymmetry": 0.08, "isotope": "2H", "quadrupole_coupling_size_MHz": 0.205, "highest_NQR_line_MHz": 0.158}, "H7": {"Vzz_1e21_V_per_m2": 2.72, "asymmetry": 0.03, "isotope": "2H", "quadrupole_coupling_size_MHz": 0.188, "highest_NQR_line_MHz": 0.142}, "H8": {"Vzz_1e21_V_per_m2": 2.7, "asymmetry": 0.04, "isotope": "2H", "quadrupole_coupling_size_MHz": 0.186, "highest_NQR_line_MHz": 0.142}, "H9": {"Vzz_1e21_V_per_m2": 2.97, "asymmetry": 0.09, "isotope": "2H", "quadrupole_coupling_size_MHz": 0.205, "highest_NQR_line_MHz": 0.159}, "H10": {"Vzz_1e21_V_per_m2": 2.8, "asymmetry": 0.07, "isotope": "2H", "quadrupole_coupling_size_MHz": 0.193, "highest_NQR_line_MHz": 0.149}, "H11": {"Vzz_1e21_V_per_m2": 2.76, "asymmetry": 0.07, "isotope": "2H", "quadrupole_coupling_size_MHz": 0.191, "highest_NQR_line_MHz": 0.146}, "H12": {"Vzz_1e21_V_per_m2": 2.77, "asymmetry": 0.08, "isotope": "2H", "quadrupole_coupling_size_MHz": 0.192, "highest_NQR_line_MHz": 0.147}, "H13": {"Vzz_1e21_V_per_m2": 2.88, "asymmetry": 0.07, "isotope": "2H", "quadrupole_coupling_size_MHz": 0.199, "highest_NQR_line_MHz": 0.153}, "H14": {"Vzz_1e21_V_per_m2": 2.85, "asymmetry": 0.09, "isotope": "2H", "quadrupole_coupling_size_MHz": 0.197, "highest_NQR_line_MHz": 0.152}, "Cu": {"Vzz_1e21_V_per_m2": -7.93, "asymmetry": 0.74, "Vzz_axis": "at 22° to its shortest bond (to N)", "isotope": "63Cu", "quadrupole_coupling_size_MHz": 42.2, "highest_NQR_line_MHz": 22.9}, "C1": {"Vzz_1e21_V_per_m2": 2.94, "asymmetry": 0.86}, "C2": {"Vzz_1e21_V_per_m2": 2.51, "asymmetry": 0.33}, "C3": {"Vzz_1e21_V_per_m2": 1.54, "asymmetry": 0.65}, "C4": {"Vzz_1e21_V_per_m2": -2.05, "asymmetry": 0.3}, "C5": {"Vzz_1e21_V_per_m2": 2.27, "asymmetry": 0.25}, "C6": {"Vzz_1e21_V_per_m2": 1.41, "asymmetry": 0.57}, "C7": {"Vzz_1e21_V_per_m2": 2.78, "asymmetry": 0.38}, "C8": {"Vzz_1e21_V_per_m2": -1.95, "asymmetry": 0.27}, "C9": {"Vzz_1e21_V_per_m2": 2.76, "asymmetry": 0.74}, "C10": {"Vzz_1e21_V_per_m2": 2.87, "asymmetry": 0.82}, "C11": {"Vzz_1e21_V_per_m2": 2.9, "asymmetry": 0.84}, "C12": {"Vzz_1e21_V_per_m2": -2.79, "asymmetry": 0.84}, "C13": {"Vzz_1e21_V_per_m2": -2.84, "asymmetry": 0.81}, "C14": {"Vzz_1e21_V_per_m2": 2.17, "asymmetry": 0.24}, "C15": {"Vzz_1e21_V_per_m2": 2.31, "asymmetry": 0.29}, "C16": {"Vzz_1e21_V_per_m2": 2.51, "asymmetry": 0.29}, "S1": {"Vzz_1e21_V_per_m2": -22.3, "asymmetry": 0.82, "isotope": "33S", "quadrupole_coupling_size_MHz": 37.4, "highest_NQR_line_MHz": 20.7}, "S2": {"Vzz_1e21_V_per_m2": 15.8, "asymmetry": 0.44, "isotope": "33S", "quadrupole_coupling_size_MHz": 26.6, "highest_NQR_line_MHz": 13.7}, "S3": {"Vzz_1e21_V_per_m2": -22.0, "asymmetry": 0.81, "isotope": "33S", "quadrupole_coupling_size_MHz": 37.0, "highest_NQR_line_MHz": 20.4}, "I": {"Vzz_1e21_V_per_m2": 26.6, "asymmetry": 0.47, "isotope": "127I", "quadrupole_coupling_size_MHz": 442, "highest_NQR_line_MHz": 127}}}, "ground_state": {"method": "r²SCAN+rVV10", "program": "dft", "energy_above_hull_meV_per_atom": 220, "magnetic_order": "none"}, "notes_on_the_results": {"notes": ["By Löwdin's projections, Cu's d orbitals hold 9.79 electrons, and dxy + dx²−y² − (dxz + dyz)/2 − dz² is +0.05, with z along the axis of Vzz. These counts move charge from anions to cations, so they compare only between sites with like neighbours, and to about 0.03 electron. A positive imbalance makes Vzz more positive, but uneven p orbitals, which aren't counted, often outweigh it.", "Where the asymmetry is near 1, Vzz's sign and axis say little.", "The remaining notes are on the crystal's structure and ground state.", "Its volume ends 6% smaller than in the measured structure from which it began. The calculation leaves out thermal and zero-point expansion."]}, "run_times": {"this_property": ["r²SCAN+rVV10 single point with electric field gradients (74 atoms, 60 k-points): 52 s on 16 vCPUs (AMD EPYC).", "r²SCAN+rVV10 single point (74 atoms, 60 k-points): 80 s on 16 vCPUs (AMD EPYC).", "Together these used 35 vCPU-minutes."]}}